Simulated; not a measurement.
{"formula": "Cu2CdSiSe2S2", "space_group": "C2", "property": "point defect", "of": {"defect": "Al on Si's site"}, "method": {"name": "r²SCAN supercell at one k-point, searched from several starting structures in PBEsol, corrected for its size, and set against HSE06's band edges", "program": "VASP 6.6.1, with our DFT code for the band edges and the permittivity, and pydefect 0.10.1 for the correction", "known_error": "Twenty-four acceptors' levels were 0.26 eV from measured ones on average, and mostly too deep; formation energies were 0.5 eV off for Schottky and Frenkel pairs, nearly all in halides, and a like calculation of neutral oxygen vacancies was 0.8 eV off."}, "notes": ["Charges from +1 to −1 were calculated, in a supercell of 48 atoms whose images lie 10.3 Å apart. There, at one mean-value k-point, away from Γ, VASP relaxed eight defect structures with PBEsol, and then, with r²SCAN, the best at each charge that the defect held. A relaxation stops, often at its first step in the second functional, once it is predicted to gain under 4 meV more in the first or 8 meV in the second, and that gain is counted. One that runs out of steps may have up to 50 meV left. The size correction (after Kumagai and Oba) uses a static permittivity of 9.6 to 10.7 by axis.", "Only the nearest neighbours are listed, so longer bonds may be left out.", "The remaining notes are on the crystal's structure and ground state.", "r²SCAN puts Cu's and Ag's filled d levels too high, so such a compound's gap is typically 0.6 to 1.1 eV too narrow, and can close."], "values": {"host_band_gap_eV": 1.86, "stable_charges": [0, -1], "transition_levels": [{"charges": "0/-1", "above_valence_band_eV": 0.1, "below_conduction_band_eV": 1.77, "kind": "shallow acceptor"}], "formation_energy_with_fermi_level_at_valence_band_top_eV": {"0": 1.28, "-1": 1.38}, "formation_energy_with_fermi_level_in_mid_gap_eV": 0.44, "growth_for_these_energies": {"favours_the_defect": "most", "chemical_potentials_from_elements_at_0_K_eV": {"Al": -1.89, "Si": -0.35}, "in_equilibrium_with": ["the phases into which the crystal would decompose, in its place", "solid CdSe from the Materials Project", "solid Cu₄Si from our own calculations", "solid Cd₄SiSe₆ from the Materials Project", "solid Cu₅Si₂S₇ (structure by analogy)", "solid Cu₂CdSiSe₄ from the Materials Project", "solid CuAlS₂ from the Materials Project"]}}, "structure": {"cell": {"a": 11.878, "b": 5.59, "c": 5.598, "beta": 117.18}, "sites": [["Cu", "4c", 0.2504, 0, 0.2791], ["Cd", "2a", 0, 0.4972, 0], ["Si", "2b", 0, 0.018, 0.5], ["Se", "4c", 0.1342, 0.7866, 0.8546], ["S", "4c", 0.1269, 0.2277, 0.4059]], "relaxed_in": "r²SCAN", "starting_structure": "a calculated one from the Open Quantum Materials Database"}, "ground_state": {"method": "r²SCAN", "program": "our DFT code", "energy_above_hull_meV_per_atom": 12, "magnetic_order": "none"}, "notes_on_the_results": {"notes": ["Aligned by the mean electrostatic potential, HSE06's valence-band top lies 0.65 eV below r²SCAN's, and its conduction-band bottom 0.13 eV above r²SCAN's, whose gap is 1.08 eV with the supercell's settings. Unless it is said below, a deep level stays put while those edges move, so its depth changes by that edge's shift.", "The level (0/−1) is shallow: no deeper state of its hole was found by a search that began in PBEsol, and a hydrogen-like model with a calculated band mass of 0.74 free-electron masses binds it by roughly 0.095 eV.", "At a charge of −1, it has 2 S at 2.24 Å and 2 Se at 2.37 Å, where Si had 2 S at 2.16 Å and 2 Se at 2.29 Å.", "These energies put the crystal 12 meV per atom above its competing phases of other formulas, which is within the functional's error, so it is taken as level with them, which narrows the chemical potentials' range or fixes them.", "With the Fermi level less than 0.49 eV below the conduction-band bottom its energy is below zero, so it would form until it had pushed the Fermi level back."]}, "run_times": {"this_property": ["Our DFT code, r²SCAN single point (8 atoms, 60 k-points): 9 s on 4 vCPUs (Intel Xeon 6975P-C).", "Our DFT code, HSE06 single point with band energies (8 atoms, 5×5×5 k-mesh, bands at 2 k-points): 2.1 min on 16 vCPUs (AMD EPYC).", "Our DFT code, r²SCAN single point with band energies (8 atoms, 128 k-points, bands at 4 k-points): 16 s on 4 vCPUs (AMD EPYC).", "Our DFT code, r²SCAN DFPT Γ-point phonons, permittivity and Born charges with their ground state (8 atoms, 128 k-points, 363-point k-mesh for the density and further k-points of its own for the field's response): 6.0 min on 4 vCPUs (Intel Xeon 6975P-C).", "pydefect, finite-size charge corrections, 8 runs: 2 to 4 s each on 4 vCPUs (AMD EPYC), summing to 21 s.", "Its runs, timed or not, include those on the perfect crystal, and any on an element, but not those behind its hull of competing phases."]}}